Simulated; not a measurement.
{"formula": "Th3Au4", "space_group": "R-3", "property": "orbital make-up of the electronic states", "method": {"name": "r²SCAN, with Löwdin's projections of the states", "program": "our DFT code", "known_error": "In our tests on 61 crystals, our DFT code and VASP agreed within 0.05 eV on a centre and 1 point on a share nine times in ten, but another choice of orbitals often changes a share by 10 to 60% of itself, and typically moves a centre by 0.1 eV, or by 0.3 for an early metal's d and 0.7 for a metal's p."}, "notes": ["Our DFT code projects the states on free atoms' orbitals, made orthogonal by Löwdin's method, and our own script averages over energy, so counts and shares are approximate.", "A shell's centre is the mean energy of the middle 80% of its filled states, over all its element's atoms, and its marks are the means around their 10% and 90% points. Its count includes its share of the bonds, so a formally empty shell has one too.", "Energies are from the Fermi level, and states are counted down to −12 eV, or −17 for Th 6d. A shell may have gaps between its marks, so its centre is a mean and needn't be a level. Weight in a distant band can pull a mark far out, and the centre too.", "Densities of states are of both spins, and are converged to about 5%, except beside narrow peaks and in dips. Those at the Fermi level are averaged over about 0.1 eV, so beside a steep edge they take in its tail.", "The rest of the states lies in shells that aren't named, such as most elements' outer s, or in no orbital, as between the atoms. Most metals' empty p shells aren't projected on, so their neighbours' counts and shares take in part of that weight.", "The d shell of Th is wide enough to take in part of the neighbours' states, so its weight in the filled states and at the Fermi level can be too high.", "The f shell of Th is empty in the free atom, so its count is mixed in from other states, and its weight in the filled states and at the Fermi level depends much on the projection.", "These states are calculated without spin–orbit coupling, which would split Au 5d, Th 5f and Th 6d."], "structure": {"cell": {"a": 13.795, "c": 6.293}, "sites": [["Th", "18f", 0.0455, 0.2108, 0.2384], ["Au", "3a", 0, 0, 0], ["Au", "3b", 0, 0, 0.5], ["Au", "18f", 0.0551, 0.447, 0.376]], "relaxed_in": "r²SCAN", "starting_structure": "a calculated one from the Materials Project"}, "values": {"filled_shells": {"Th 6d": {"electrons_per_atom": 3.0, "centre_eV": -2.66, "lower_mark_eV": -6.1, "upper_mark_eV": -0.2}, "Th 5f": {"electrons_per_atom": 0.5, "centre_eV": -2.32, "lower_mark_eV": -5.7, "upper_mark_eV": -0.2}, "Au 5d": {"electrons_per_atom": 9.4, "centre_eV": -5.29, "lower_mark_eV": -6.1, "upper_mark_eV": -4.2}}, "states_at_the_fermi_level_per_eV_per_atom": 0.89, "mean_states_per_eV_per_atom_in_ranges_from_the_fermi_level": {"−1.5 to 0 eV": 0.66, "−0.3 to 0 eV": 0.87, "0 to 0.3 eV": 0.89, "0 to 1.5 eV": 1.07}, "shares_at_the_fermi_level_percent": {"Th 6d": 61, "Th 5f": 15, "Au 5d": 6, "the rest": 18}, "states_at_the_fermi_level_per_eV_per_atom_of_its_element": {"Th 6d": 1.27, "Th 5f": 0.31, "Au 5d": 0.094}}, "ground_state": {"method": "r²SCAN", "program": "our DFT code", "energy_above_hull_meV_per_atom": 0, "magnetic_order": "none"}, "notes_on_the_results": {"notes": ["Within 1.5 eV of the Fermi level the density of states, per eV and atom and averaged over about 0.1 eV, is highest (2.00) at the upper end of that range. Within 1.5 eV of the Fermi level it is lowest (0.32) at the lower end of that range."]}, "run_times": {"this_property": ["Our DFT code, r²SCAN single point with density of states (14 atoms, 7×7×7 k-mesh, 12×12×12 k-mesh for the density of states): 96 s on 16 vCPUs (AMD EPYC)."]}}